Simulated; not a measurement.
{"series": "Core levels after adsorption of S on Ru(0001)", "what_changes": "how the surface is ended", "about": "These values are gathered from the members' own records, and the series may have further members that aren't given here. A pair of members is compared in the methods that have both. The methods disagree on it if two put it in opposite orders, each by more than any stated margin, and it's otherwise too close to tell if one is within that margin. Signs are counted likewise. A percentage is null where the mean size is within the margin. Agreement between methods doesn't show that they're right.", "quantities": [{"quantity": "S 2p3/2 binding energy from the Fermi level, in eV", "methods_and_checks": ["Plane-wave PAW DFT in VASP 6.6.1, as the difference of total energies with and without a core hole, corrected on a surface for the hole's periodic images. Each functional takes the same structure, which r²SCAN+rVV10 in our DFT code relaxed, mostly from a learned potential's proposal. Each element's binding energies are tied to one measured line, so the functionals' agreement on their size shows little, and it's their changes between members that test them. The runs have a frozen core, and on our test molecules r²SCAN's 2p shifts of Al, Si, P and S were on average 6 to 7% larger than all-electron PySCF's, by up to 0.6 eV, and some metals' were off by as large a share or more. A small shift whose initial- and final-state parts nearly cancel can be off by a larger one. A member with unlike atoms of an element gives the sort that its note names. Unless the quantity names an element, that atom can be of another element from one member to the next, as the one that binds comes first. Outside metals each face has its own zero, its vacuum level, so a change of binding energy between faces includes that of their potentials, and spectra wouldn't show it as it stands. Members can differ in their site and coverage, and their own records have the known errors."], "members": [{"member": "bare Ru(0001)", "note": "2p3/2 of S, bonded to 3 Ru of the surface", "r²SCAN": 161.5, "RPBE": 161.6, "PBEsol": 161.7}, {"member": "Ru(0001), with a full layer of H in fcc hollows", "note": "2p3/2 of S, bonded to 3 Ru of the surface", "r²SCAN": 161.52, "RPBE": 161.64, "PBEsol": 161.77}, {"member": "Ru(0001), with a quarter layer of O in hcp hollows (2×2)", "note": "2p3/2 of S, bonded to 3 Ru of the surface", "r²SCAN": 161.41, "RPBE": 161.53, "PBEsol": 161.65}], "agreement": {"margin": 0.1, "all methods": {"on_each_member's_sign": {"agree": 3, "disagree": 0}, "on_each_pair's_order": {"agree": 1, "disagree": 0, "too_close_to_tell": 2}}, "RPBE against r²SCAN": {"on_each_member's_sign": {"agree": 3, "disagree": 0}, "on_each_pair's_order": {"agree": 1, "disagree": 0, "too_close_to_tell": 2}, "mean_difference": 0.113, "mean_absolute_difference_as_percent_of_the_mean_size": 0.1, "mean_absolute_difference_in_changes_between_members_as_percent_of_their_mean_size": null}, "PBEsol against r²SCAN": {"on_each_member's_sign": {"agree": 3, "disagree": 0}, "on_each_pair's_order": {"agree": 1, "disagree": 0, "too_close_to_tell": 2}, "mean_difference": 0.23, "mean_absolute_difference_as_percent_of_the_mean_size": 0.1, "mean_absolute_difference_in_changes_between_members_as_percent_of_their_mean_size": null}}}, {"quantity": "shift from the substrate's own line, of a surface atom that the species has changed, in eV", "methods_and_checks": ["Plane-wave PAW DFT in VASP 6.6.1, as the difference of total energies with and without a core hole, corrected on a surface for the hole's periodic images. Each functional takes the same structure, which r²SCAN+rVV10 in our DFT code relaxed, mostly from a learned potential's proposal. Each element's binding energies are tied to one measured line, so the functionals' agreement on their size shows little, and it's their changes between members that test them. The runs have a frozen core, and on our test molecules r²SCAN's 2p shifts of Al, Si, P and S were on average 6 to 7% larger than all-electron PySCF's, by up to 0.6 eV, and some metals' were off by as large a share or more. A small shift whose initial- and final-state parts nearly cancel can be off by a larger one. A member with unlike atoms of an element gives the sort that its note names. Unless the quantity names an element, that atom can be of another element from one member to the next, as the one that binds comes first. Outside metals each face has its own zero, its vacuum level, so a change of binding energy between faces includes that of their potentials, and spectra wouldn't show it as it stands. Members can differ in their site and coverage, and their own records have the known errors."], "members": [{"member": "bare Ru(0001)", "note": "3d5/2 of surface Ru bonded to 9 Ru, and to S of the species", "r²SCAN": -0.26, "RPBE": -0.26, "PBEsol": -0.25}, {"member": "Ru(0001), with a full layer of H in fcc hollows", "note": "3d5/2 of surface Ru bonded to 3 H and 9 Ru, and to S of the species", "r²SCAN": -0.06, "RPBE": -0.06, "PBEsol": -0.09}, {"member": "Ru(0001), with a quarter layer of O in hcp hollows (2×2)", "note": "3d5/2 of surface Ru bonded to O and 9 Ru, and to S of the species", "r²SCAN": 0.22, "RPBE": 0.2, "PBEsol": 0.2}], "agreement": {"margin": 0.1, "all methods": {"on_each_member's_sign": {"agree": 2, "disagree": 0, "too_close_to_tell": 1}, "on_each_pair's_order": {"agree": 3, "disagree": 0}}, "RPBE against r²SCAN": {"on_each_member's_sign": {"agree": 2, "disagree": 0, "too_close_to_tell": 1}, "on_each_pair's_order": {"agree": 3, "disagree": 0}, "mean_difference": -0.00667, "mean_absolute_difference_as_percent_of_the_mean_size": 3.7, "mean_absolute_difference_in_changes_between_members_as_percent_of_their_mean_size": 4.2}, "PBEsol against r²SCAN": {"on_each_member's_sign": {"agree": 2, "disagree": 0, "too_close_to_tell": 1}, "on_each_pair's_order": {"agree": 3, "disagree": 0}, "mean_difference": -0.0133, "mean_absolute_difference_as_percent_of_the_mean_size": 11.1, "mean_absolute_difference_in_changes_between_members_as_percent_of_their_mean_size": 8.3}}}]}